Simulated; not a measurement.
{"subject": "Segregation of Ta to the coincidence interface of Ru(0001) with bcc Ta(110)", "series": ["Guests at the coincidence interface of Ru(0001) with bcc Ta(110), in which the guest changes", "Ta at the interfaces of Ru (hcp), in which the other material or the faces that meet changes"], "method": "Plane-wave PAW r²SCAN, at a cutoff of 450 eV, with no spin–orbit coupling, zero-point energy or entropy. The periodic cell has 124 sites and one guest for every 0.76 nm² of the interface, 8.1 Å from its images. Its size is fixed, and its second interface, whose atoms are held, is 15.1 Å away across the Ru. The learned potential PET-MAD proposed forms at the interface from 27 starts. r²SCAN relaxed 7 of those forms, mostly the likeliest to be lowest. The perfect crystal, in a cell of 96 sites, was searched likewise. The starts had the guest both on sites and in holes, and an atom that it replaces goes to the perfect crystal. A guest beside a vacancy wasn't tried, and a large one may lie lower there. Nor was it tried on the sites of the Ta or inside that, where it may lie lower. Relaxations ran to 0.015 eV/Å, looser than the program's default, on 5 k-points with a Gaussian smearing of 0.25 eV. Each energy is a single point on 31 k-points, at a smearing of 0.15 eV, with a search for lower electronic states, extrapolated to no smearing. In those the program solves a few k-points and interpolates to the rest, which isn't its default, and the search's trials take a coarser mesh. The other cells' meshes are about as dense. The other methods are such single points on r²SCAN's lowest structures, scaled to their own volume of Ru: PBEsol (360 eV, lengths × 0.9954) and RPBE (360 eV, lengths × 1.0116). Neighbours are an element's atoms up to 1.25 times as far as its nearest. A segregation energy is a form's energy less that of the guest's lowest form in the perfect crystal, so a negative one means that the interface binds it. Whether the guest would dissolve or precipitate isn't tested.", "known_errors": "In our tests on 6 cases at interfaces, twice the area moved the lowest segregation energy by 0.04 eV on average (8% of the mean size, and at most 0.11 eV), and the change in the work of separation by 0.07 eV on average (8% of the mean size, and at most 0.18 eV). Harder searches on other potentials found a form over 0.05 eV lower, in the bulk or at the interface, in none of 20 random cases, and on the faces in 4 of 20. None of those tests had a compound wire or SiO2. ", "lab_check": "Too few measurements could be compared to pass or fail our segregation energies at interfaces. Against the only one, a loosely measured enthalpy at Al's interface with Al₂O₃, r²SCAN bound the guest too weakly, by 57% of the measured size.", "clean_interface": {"method": "r²SCAN", "surface_cells_of_wire_and_partner": [6, 5], "angle_between_their_shortest_lattice_vectors_deg": 19.5, "wire_strain_percent": 0, "partner_principal_strains_percent": [0.2, -1.8], "wire_thickness_A": 15.1, "partner_thickness_A": 9.4, "wire_atoms_in_a_full_layer": 12, "wire_atoms_added_at_the_interface": 0, "wires_outer_layers": [{"atoms": 12, "spacing_from_the_partners_first_layer_A": 2.3}], "pairs_across_the_interface": {"Ru-Ta": {"shortest_A": 2.49, "within_3.79_A": {"pairs_per_nm2": 57.9, "mean_A": 3.06}}}, "work_of_separation_J_m2": 5.22, "work_of_parting_one_layer_within_the_wire_J_m2": 4.83, "found_by": "learned potentials' searches over translations and the number of the wire's atoms, with the lowest forms relaxed in r²SCAN. The orientation and termination were chosen, and the interface was kept sharp."}, "in_the_perfect_crystal": [{"form": "in place of Ru", "r²SCAN": {"site_without_the_guest": {"neighbours": "12 Ru at a mean 2.67 Å", "Voronoi_volume_A3": 13.5}, "guest_to_neighbours_A": {"Ru": [2.68, 2.68, 2.68, 2.68, 2.68, 2.68, 2.74, 2.74, 2.74, 2.74, 2.74, 2.74]}, "guest_Voronoi_volume_A3": 14.0, "largest_move_of_the_host_A": 0.03, "guest_Bader_charge_e": 1.4}}], "at_the_interface": [{"form": "in place of Ru, 3.3 Å from the plane", "such_places_per_nm2": 2.63, "r²SCAN": {"site_without_the_guest": {"neighbours": "12 Ru at a mean 2.67 Å", "Voronoi_volume_A3": 13.5}, "guest_to_neighbours_A": {"Ru": [2.64, 2.64, 2.66, 2.69, 2.69, 2.7, 2.7, 2.71, 2.72, 2.74, 2.77, 2.82]}, "guest_Voronoi_volume_A3": 14.0, "largest_move_of_the_host_A": 0.13, "guest_Bader_charge_e": 1.41, "segregation_energy_eV": -0.17}}, {"form": "in place of Ru, 3.3 Å from the plane", "such_places_per_nm2": 2.63, "r²SCAN": {"site_without_the_guest": {"neighbours": "12 Ru at a mean 2.67 Å", "Voronoi_volume_A3": 13.5}, "guest_to_neighbours_A": {"Ru": [2.64, 2.68, 2.69, 2.69, 2.7, 2.71, 2.71, 2.71, 2.73, 2.74, 2.74, 2.75]}, "guest_Voronoi_volume_A3": 14.0, "largest_move_of_the_host_A": 0.1, "guest_Bader_charge_e": 1.41, "segregation_energy_eV": -0.15}}, {"form": "in place of Ru, 3.3 Å from the plane", "such_places_per_nm2": 2.63, "r²SCAN": {"site_without_the_guest": {"neighbours": "12 Ru at a mean 2.67 Å", "Voronoi_volume_A3": 13.5}, "guest_to_neighbours_A": {"Ru": [2.65, 2.68, 2.69, 2.7, 2.7, 2.71, 2.71, 2.71, 2.72, 2.73, 2.74, 2.75]}, "guest_Voronoi_volume_A3": 14.0, "largest_move_of_the_host_A": 0.09, "guest_Bader_charge_e": 1.41, "segregation_energy_eV": -0.15}}, {"form": "in place of Ru, 3.3 Å from the plane", "such_places_per_nm2": 2.63, "r²SCAN": {"site_without_the_guest": {"neighbours": "12 Ru at a mean 2.67 Å", "Voronoi_volume_A3": 13.5}, "guest_to_neighbours_A": {"Ru": [2.61, 2.69, 2.69, 2.71, 2.71, 2.72, 2.72, 2.72, 2.72, 2.73, 2.73, 2.74]}, "guest_Voronoi_volume_A3": 14.0, "largest_move_of_the_host_A": 0.13, "guest_Bader_charge_e": 1.41, "segregation_energy_eV": -0.13}}, {"form": "in place of Ru, 3.3 Å from the plane", "such_places_per_nm2": 2.63, "r²SCAN": {"site_without_the_guest": {"neighbours": "12 Ru at a mean 2.67 Å", "Voronoi_volume_A3": 13.5}, "guest_to_neighbours_A": {"Ru": [2.65, 2.68, 2.68, 2.69, 2.69, 2.69, 2.7, 2.71, 2.73, 2.75, 2.75, 2.76]}, "guest_Voronoi_volume_A3": 14.0, "largest_move_of_the_host_A": 0.11, "guest_Bader_charge_e": 1.4, "segregation_energy_eV": -0.03}}, {"form": "in place of Ru, 3.3 Å from the plane (the tightest site)", "such_places_per_nm2": 2.63, "r²SCAN": {"site_without_the_guest": {"neighbours": "12 Ru at a mean 2.67 Å", "Voronoi_volume_A3": 13.4}, "guest_to_neighbours_A": {"Ru": [2.65, 2.67, 2.68, 2.69, 2.69, 2.69, 2.71, 2.72, 2.74, 2.74, 2.75, 2.75]}, "guest_Voronoi_volume_A3": 14.0, "largest_move_of_the_host_A": 0.14, "guest_Bader_charge_e": 1.4, "segregation_energy_eV": 0.04}}, {"form": "in place of Ru, 1.1 Å from the plane (the roomiest site)", "such_places_per_nm2": 2.63, "r²SCAN": {"site_without_the_guest": {"neighbours": "1 Ta at a mean 2.49 Å and 9 Ru at a mean 2.70 Å", "Voronoi_volume_A3": 14.6}, "guest_to_neighbours_A": {"Ru": [2.61, 2.61, 2.65, 2.67, 2.72, 2.77, 2.78, 2.83, 2.84], "Ta": [2.67, 3.27]}, "guest_Voronoi_volume_A3": 15.2, "largest_move_of_the_host_A": 0.11, "guest_Bader_charge_e": 1.13, "segregation_energy_eV": 0.32}}], "lowest_form": {"segregation_energy_eV": {"r²SCAN": -0.17, "PBEsol": -0.18, "RPBE": -0.15}, "agreement": "The methods agree on the sign. In r²SCAN, PBEsol and RPBE the interface binds the guest. They span 0.03 eV, or 17% of the largest."}, "structure": {"about": "The lowest form at the interface, relaxed in r²SCAN, in Å, from the guest outwards. The interface is normal to z.", "cell": [[-4.056, 7.026, 0.0], [-6.76, -7.026, 0.0], [-0.544, -0.341, 24.447]], "atoms": "Ta 0.00 0.00 0.00; Ru -1.33 -0.72 2.16; Ru -0.06 1.50 2.17; Ru 1.33 -0.78 -2.17; Ru -0.05 1.59 -2.17; Ru -1.41 -0.77 -2.16; Ru 1.32 -2.35 -0.01; Ru 2.70 0.04 -0.03; Ru 1.31 2.38 -0.04; Ru -1.41 -2.33 -0.02; Ru -1.41 2.35 -0.03; Ru -2.77 0.03 -0.03; Ru 1.51 -0.86 2.22; Ru 2.60 1.65 2.09; Ru -0.08 -3.06 2.13; Ru -0.04 -3.09 -2.12; Ru 2.65 1.58 -2.14; Ru -2.75 1.58 -2.14; Ru -2.80 1.65 2.10; Ru -0.05 0.01 -4.27; Ta 0.61 -0.29 4.44; Ru -3.96 -0.85 2.14; Ru -1.35 3.84 2.12; Ru 4.02 -0.76 -2.14; Ru 4.00 2.35 -0.04; Ru 4.09 -0.70 2.10; Ru 1.31 3.93 -2.14; Ru -0.06 -4.66 -0.03; Ru -2.74 -3.11 -2.14; Ru 1.27 3.96 2.13; Ru -1.40 3.91 -2.14; Ru -4.09 -0.77 -2.15; Ru -2.71 -3.18 2.13; Ru -0.05 4.71 -0.03; Ta -2.20 1.02 4.44; Ru 2.67 0.02 -4.30; Ru 1.30 -2.34 -4.30; Ru 1.31 2.36 -4.30; Ta -1.76 -1.79 4.42; Ru -1.40 -2.34 -4.29; Ru -2.75 0.02 -4.30; Ru -1.41 2.36 -4.30; Ta 0.22 2.53 4.43; Ru 2.67 4.69 -0.03; Ta 1.27 -3.15 4.40; Ta 3.22 1.02 4.42; Ta 3.66 -1.76 4.40; Ru -1.40 -5.45 -2.14; Ru -1.43 -5.51 2.10; Ru 4.01 2.36 -4.29; Ru -0.05 -4.67 -4.28; Ru -0.05 4.70 -4.28; Ta -1.11 -4.53 4.42; Ta 2.62 3.88 4.40; Ta -4.78 -0.30 4.43; Ru 1.30 -0.76 -6.43; Ru -0.05 1.58 -6.43; Ru -1.40 -0.77 -6.43; Ta -0.77 0.38 6.79; Ru 5.36 0.01 -4.29; Ru 2.66 4.70 -4.28; Ru 2.66 1.57 -6.42; Ru -0.05 -3.11 -6.43; Ru 1.35 7.02 -0.05; Ru -2.74 1.57 -6.42; Ta -0.20 -2.44 6.77; Ta 1.69 1.77 6.78; Ta 2.20 -1.03 6.80; Ta -3.21 -1.03 6.80; Ta -1.30 3.20 6.78; Ru 4.01 -0.77 -6.44; Ru 1.30 3.92 -6.43; Ru -2.76 -3.10 -6.43; Ru -1.41 3.93 -6.43; Ru -4.11 -0.76 -6.44; Ta -3.72 1.77 6.79; Ta -2.65 -3.83 6.77; Ta 4.64 0.38 6.77; Ta 1.14 4.58 6.77; Ru -0.06 0.03 -8.53; Ru -1.40 -5.45 -6.43; Ru 1.33 2.35 -8.52; Ru 1.27 -2.32 -8.54; Ru 2.66 0.00 -8.53; Ru -1.40 2.37 -8.53; Ru -2.75 0.00 -8.53; Ru -1.42 -2.34 -8.54; Ta 0.74 -0.34 9.12; Ta -1.71 -1.72 9.12; Ta 0.20 2.49 9.12; Ta -2.25 1.09 9.12; Ta 3.16 1.09 9.11; Ta 1.30 -3.14 9.10; Ru -0.03 -4.68 -8.51; Ru 4.01 2.37 -8.53; Ru -0.07 4.69 -8.55; Ru 5.35 0.03 -8.54; Ru 2.63 4.71 -8.54; Ta 2.65 3.88 9.09; Ta -1.15 -4.54 9.11; Ta -4.67 -0.34 9.12; Ta -0.35 5.30 9.12; Ru 1.26 -0.71 -10.68; Ru -0.01 1.66 -10.67; Ru -1.37 -0.82 -10.69; Ru -2.66 1.51 -10.65; Ru 2.75 1.51 -10.65; Ru -0.11 -3.16 -10.67; Ru 1.25 3.87 -10.67; Ru 2.54 -3.05 -10.71; Ru 4.04 -0.82 -10.69; Ru -4.15 -0.71 -10.68; Ru -2.86 -3.05 -10.71; Ta -0.78 0.32 11.47; Ta 1.62 1.83 11.47; Ta -0.15 -2.42 11.49; Ta 2.21 -1.01 11.49; Ta -1.20 3.15 11.44; Ta -3.20 -1.01 11.49; Ru -1.37 -5.36 -10.67; Ta -2.55 -3.88 11.44; Ta 4.63 0.32 11.47; Ta 1.21 4.61 11.49; Ta 0.26 -5.19 11.47"}, "run_times": ["relaxations with the learned potential PET-MAD, which propose the guest's sites, 2 runs (96 to 124 atoms): 129 to 176 s each on 16 vCPUs (AMD EPYC).", "r²SCAN relaxation, 13 runs (96 to 124 atoms): 79 to 1,983 s each on 8 vCPUs (AMD EPYC, AMD EPYC 9755, Intel Xeon).", "r²SCAN single point, with a search for lower electronic states, in the DFT code, 2 runs (96 atoms): 659 to 825 s each on 8 vCPUs (AMD EPYC).", "PBEsol stresses of the perfect crystal, for its lattice, in the DFT code (2 atoms): 13 s on 16 vCPUs (AMD EPYC).", "PBEsol single point, with a search for lower electronic states, in the DFT code, 2 runs (96 atoms): 295 to 528 s each on 8 vCPUs (AMD EPYC).", "RPBE stresses of the perfect crystal, for its lattice, in the DFT code (2 atoms): 13 s on 16 vCPUs (AMD EPYC).", "RPBE single point, with a search for lower electronic states, in the DFT code, 2 runs (96 atoms): 255 to 564 s each on 8 vCPUs (AMD EPYC).", "r²SCAN single point, with a search for lower electronic states, in the DFT code, 8 runs (124 atoms): 1,109 to 2,279 s each on 16 vCPUs (AMD EPYC 9755, Intel Xeon).", "PBEsol single point, with a search for lower electronic states, in the DFT code, 2 runs (124 atoms): 380 to 438 s each on 16 vCPUs (AMD EPYC, Intel Xeon).", "RPBE single point, with a search for lower electronic states, in the DFT code, 2 runs (124 atoms): 409 to 834 s each on 16 vCPUs (AMD EPYC, Intel Xeon)."]}